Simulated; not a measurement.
{"formula": "La2AgSbS5", "space_group": "Cmc2_1", "property": "refractive index and optical absorption", "method": {"name": "r²SCAN by independent particles, moved to HSE06's gap, without excitons, local fields, phonons or spin–orbit coupling", "program": "dft", "known_error": "In our tests on 54 crystals with direct gaps over 1.2 eV, it missed the refractive index measured below the gap by 3% on average, while Abbe numbers were about a quarter too high, and absorption near the edge was often only half the measured."}, "notes": ["If p, d or f levels of Sb form a band edge, spin–orbit coupling mixes them, which can brighten a weak or forbidden transition, though not one that parity forbids, and can shrink the spread between polarisations. r²SCAN misplaces the f levels of La, so the transitions from or to them are unreliable.", "The onsets share the error of HSE06's gap. In our tests on 80 compounds of Cu or Ag, HSE06 missed the measured gap by 0.35 eV on average, and was usually too narrow.", "Coordinates of k are in the reciprocal axes of the conventional cell.", "The remaining notes are on the crystal's structure and ground state.", "r²SCAN puts Cu's and Ag's filled d levels too high, so such a compound's gap is typically 0.6 to 1.1 eV too narrow, and can close."], "caution": "Some of these results are doubtful; see the notes after them.", "structure": {"cell": {"a": 4.101, "b": 17.599, "c": 11.69}, "sites": [["Ag", "4a", 0, 0.2243, 0], ["La", "4a", 0, 0.1148, 0.3344], ["La", "4a", 0, 0.1342, 0.7137], ["Sb", "4a", 0, 0.4143, 0.5187], ["S", "4a", 0, 0.021, 0.1103], ["S", "4a", 0, 0.289, 0.36], ["S", "4a", 0, 0.3111, 0.693], ["S", "4a", 0, 0.3646, 0.031], ["S", "4a", 0, 0.4837, 0.3191]], "relaxed_in": "r²SCAN", "starting_structure": "a calculated one from the Alexandria database"}, "values": {"refractive_index_at_long_wavelengths": 3.25, "electronic_permittivity": 10.5, "refractive_index_at_589_nm": 3.18, "refractive_index_at_589_nm_by_polarisation": {"along a": 3.32, "along b": 3.06, "along c": 3.15}, "birefringence_at_long_wavelengths": 0.254, "birefringence_at_589_nm": 0.261, "abbe_number": null, "onset_of_direct_absorption_at_1_per_μm_eV": 1.05, "onset_above_band_gap_eV": 0.19, "onset_of_direct_absorption_at_10_per_μm_eV": 1.61, "direct_absorption_at_589_nm_per_μm": 10, "efficiency_of_an_ideal_solar_cell_0.5_μm_thick_by_direct_absorption_percent": 23.7}, "ground_state": {"method": "r²SCAN", "program": "dft", "energy_above_hull_meV_per_atom": 95, "magnetic_order": "none"}, "notes_on_the_results": {"notes": ["Every transition is moved up by 0.27 eV, which makes the least direct gap 1.03 eV, as in HSE06. The band gap in HSE06 is 0.86 eV, and without phonons nothing is absorbed between the two.", "The transition across r²SCAN's least direct gap, at a point near k = (0.52, 0, 0), is weak: its Kane energy 2|p|²/m is 0.41 eV, as a mean over polarisations (0.00 along a, 1.2 along b and 0.00 along c). The first transition at that point whose mean Kane energy is 1 eV or more lies 2.49 eV higher.", "Some polarisation reaches 1 per μm at 1.03 eV, and at 1.23 eV all of them do, a spread of 0.20 eV. By axis, it is first reached at 1.23 eV along a, 1.03 eV along b and 1.15 eV along c.", "Up to 8 eV, the mean ε₂, smoothed by 0.1 eV, has peaks of 6.4 at 1.8 eV, 10 at 4.0 eV and 10 at 5.3 eV.", "Light of 589 nm lies above the direct gap, so the index there is the real part of a complex one, which we haven't tested and which can change fast with the wavelength. The mean index rises by 0.4979 from 656 to 486 nm, for an Abbe number of 4.4, which doesn't count, since the crystal absorbs at or near those wavelengths.", "Sunlight (AM1.5G) offers 52.1 mA/cm² above the band gap of 0.86 eV, of which a film 500 nm thick on a mirror, with no reflection at its front, absorbs 45.0 by direct transitions. With only the radiative loss of a perfect absorber with that gap, a film's efficiency would be 23.7%."]}, "run_times": {"this_property": ["HSE06 single point with band energies (18 atoms, 60 k-points, bands at 7 k-points): 47 s on 32 vCPUs (Intel Xeon).", "HSE06 single point (18 atoms, 60 k-points): 26 s on 32 vCPUs (AMD EPYC).", "r²SCAN single point with independent-particle optics (18 atoms, 80 k-points, 212 bands, k·p interpolation between the k-points): 2.4 min on 4 vCPUs (AMD EPYC).", "r²SCAN single point with independent-particle optics (18 atoms, 80 k-points, 1 k-point for the optics, 75 empty bands): 55 s on 4 vCPUs (AMD EPYC).", "Together these used 52 vCPU-minutes."]}}